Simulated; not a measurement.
{"formula": "BaPtBi", "space_group": "Imma", "property": "relaxed structure and formation energy", "method": {"name": "r²SCAN+rVV10", "program": "dft"}, "notes": ["A learned potential took the relaxation's first steps, and DFT finished it. No distortion of lower symmetry was looked for, except any that an order of spins or orbitals brings, so the crystal may be unstable against one.", "The values with spin–orbit coupling rest on a further run, with no atom moved. All the others leave it out. In our tests on four compounds of Pb, formation energies lay 0.12 eV per atom below measured enthalpies on average without the coupling, and 0.03 below with it.", "The hull is built from a list of measured and predicted phases of these elements, in the same method. Most of those were relaxed by a learned potential and then loosely by DFT, which in a few left the potential's cell as it was.", "In our tests the cohesive energies of 22 transition metals missed by 0.4 eV per atom on average, and a compound carries its elements' errors in proportion.", "Without spin–orbit coupling, which lowers free atoms of Tl, Pb, Bi and Po, the cohesive energy is too high.", "The states at the Fermi level are averaged over about 0.1 eV.", "The formation energy is relative to bcc Ba, fcc Pt and rhombohedral Bi."], "values": {"formation_energy_eV_per_atom": -0.84, "energy_above_hull_meV_per_atom": 34, "cohesive_energy_eV_per_atom": 4.47, "band_gap_eV": 0.0, "states_at_fermi_level_per_eV_per_atom": 0.41, "unenhanced_sommerfeld_coefficient_mJ_per_K2_per_mol_of_atoms": 0.96, "density_g_per_cm3": 9.62, "volume_Å3_per_atom": 31.15, "magnetic_order": "none", "formation_energy_with_spin_orbit_eV_per_atom": -0.798, "band_gap_with_spin_orbit_eV": 0.0, "states_at_fermi_level_with_spin_orbit_per_eV_per_atom": 0.46, "dimensions_of_bonding": 3, "is_polar": false, "nearest_neighbours_Å": {"Pt–Bi": 2.75, "Pt–Pt": 2.75, "Ba–Pt": 3.3}, "neighbours": {"Ba": "4 Pt at 3.30 Å and 6 Bi (4 at 3.73 and 2 at 3.75 Å)", "Pt": "2 Pt at 2.75 Å, 2 Bi at 2.75 Å and 4 Ba at 3.30 Å", "Bi": "2 Pt at 2.75 Å (60° apart), 2 Bi at 3.52 Å and 6 Ba (4 at 3.73 and 2 at 3.75 Å)"}, "lowest_mixture_of_other_formulas": [{"formula": "BaPt2Bi2", "space_group": "P2_1/m", "share_of_atoms": 0.5, "formation_energy_eV_per_atom": -0.691, "structure_is_by_analogy": true}, {"formula": "Ba5Bi4", "space_group": "Cmce", "share_of_atoms": 0.3, "formation_energy_eV_per_atom": -1.187, "structure_is_by_analogy": true}, {"formula": "BaPt2", "space_group": "Fd-3m", "share_of_atoms": 0.2, "formation_energy_eV_per_atom": -0.863, "structure_is_from": "the Materials Project"}], "energy_above_that_mixture_meV_per_atom": 34}, "structure": {"cell": {"a": 5.491, "b": 9.788, "c": 6.955}, "sites": [["Ba", "4a", 0, 0, 0], ["Pt", "4c", 0.25, 0.25, 0.25], ["Bi", "4e", 0, 0.25, 0.5922]], "relaxed_in": "r²SCAN+rVV10", "before_relaxation": {"source": "a calculated one from the Alexandria database", "space_group": "Imma", "cell": {"a": 5.555, "b": 9.99, "c": 7.063}, "sites": [["Ba", "4a", 0, 0, 0], ["Pt", "4c", 0.25, 0.25, 0.25], ["Bi", "4e", 0, 0.25, 0.5917]]}}, "notes_on_the_results": {"notes": ["Another structure of this formula, one built by analogy with a form of BaPtSb, in space group P-6m2, lies 24 meV per atom below the crystal. That structure has a formation energy of −0.864 eV per atom and 30.6 Å³ per atom, and is listed with 3 atoms in its primitive cell. On its own mesh of k-points, that structure's gap is zero in r²SCAN+rVV10.", "No lower state came from starting with parallel spins."], "on_the_method": {"known_error": "On compounds with a large volume per atom in our tests, it missed measured formation enthalpies by 0.06 eV per atom and volumes by 1.7% on average. Its competing phases and elements may have used any of our builds. Put on one zero, their energies agreed within 0.13 meV per atom in nine of ten, but about one magnetic run in fifty ended in another state."}}, "run_times": {"relaxation_and_ground_state": ["The learned potential PET-MAD, first guess at the structure, which DFT may not use (6 atoms): 13 s on 4 vCPUs (Intel Xeon).", "r²SCAN+rVV10 single point, 5 runs (6 atoms): from 12 s (192 k-points, light settings) to 31 s (576 k-points) on 4 vCPUs (Intel Xeon), summing to 1.7 min.", "r²SCAN+rVV10 relaxation, 2 runs (6 atoms): 8 s (576 k-points, 5 steps) and 11 s (192 k-points, 6 steps) on 16 vCPUs.", "r²SCAN+rVV10 single point with band energies (6 atoms, 240 k-points, bands at 188 k-points): 15 s on 16 vCPUs (Intel Xeon).", "r²SCAN+rVV10 single point with density of states (6 atoms, 128 k-points, 1,024-point k-mesh for the density of states): 18 s on 16 vCPUs (Intel Xeon).", "r²SCAN+rVV10+SOC single point with density of states (6 atoms, 128 k-points, 1,024-point k-mesh for the density of states): 22 s on 16 vCPUs (Intel Xeon).", "Together these used 27 vCPU-minutes."]}}